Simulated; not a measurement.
{"formula": "SiO2", "space_group": "C2/m", "property": "refractive index and optical absorption", "method": {"name": "r²SCAN by independent particles, moved to HSE06's gap, without excitons, local fields, phonons or spin–orbit coupling", "program": "dft", "known_error": "In our tests on 54 crystals with direct gaps over 1.2 eV, it missed the refractive index measured below the gap by 3% on average, while Abbe numbers were about a quarter too high, and absorption near the edge was often only half the measured."}, "notes": ["The onsets share the error of HSE06's gap. In our tests on 19 crystals other than halides to which it gave over 6 eV, HSE06 missed the measured gap, mostly an edge of absorption, by 0.65 eV on average, and was usually too narrow.", "The remaining notes are on the crystal's structure and ground state.", "The gap in r²SCAN is typically 20 to 30% too narrow, by our tests."], "caution": "The crystal's structure or ground state is in some doubt; see the notes after the results.", "values": {"refractive_index_at_long_wavelengths": 1.38, "electronic_permittivity": 1.9, "refractive_index_at_589_nm": 1.38, "birefringence_at_long_wavelengths": 0.001, "birefringence_at_589_nm": 0.001, "abbe_number": 87, "onset_of_direct_absorption_at_1_per_μm_eV": 9.09, "onset_above_band_gap_eV": 1.79, "onset_of_direct_absorption_at_10_per_μm_eV": 9.48, "direct_absorption_at_589_nm_per_μm": 0, "efficiency_of_an_ideal_solar_cell_0.5_μm_thick_by_direct_absorption_percent": 0.0}, "measured": ["Measured on SiO2 (α-quartz, P3121): electronic permittivity 2.4.", "Measured on SiO2 (amorphous): electronic permittivity 2.25.", "Measured on SiO2 (amorphous): electronic permittivity 2.13.", "Measured on SiO2 (amorphous): refractive index 1.46 (infrared).", "Measured on SiO2 (quartz, P3121): refractive index 1.553 (at 589.3 nm, 293 K).", "Measured on SiO2 (quartz (amethyst), P3121): size of the birefringence 0.009 (single crystal).", "Measured on SiO2 (quartz, P3121): size of the birefringence 0.009 (amethyst quartz)."], "structure": {"cell": {"a": 25.584, "b": 5.234, "c": 12.194, "beta": 108.96}, "sites": [["Si", "4i", 0.0638, 0, 0.4121], ["Si", "4i", 0.0684, 0, 0.6682], ["Si", "4i", 0.2827, 0, 0.7199], ["Si", "4i", 0.2826, 0, 0.9821], ["Si", "4i", 0.2877, 0, 0.3604], ["Si", "4i", 0.3698, 0, 0.2143], ["Si", "4i", 0.376, 0, 0.6169], ["O", "4e", 0.25, 0.25, 0], ["O", "4i", 0.0024, 0, 0.6327], ["O", "4i", 0.0866, 0, 0.5526], ["O", "4i", 0.2872, 0, 0.8541], ["O", "4i", 0.3187, 0, 0.2646], ["O", "4i", 0.3322, 0, 0.488], ["O", "4i", 0.3444, 0, 0.0747], ["O", "4i", 0.3442, 0, 0.7113], ["O", "8j", 0.0855, 0.2504, 0.3641], ["O", "8j", 0.0926, 0.2503, 0.7436], ["O", "8j", 0.2497, 0.2503, 0.3446]], "relaxed_in": "r²SCAN", "starting_structure": "a calculated one from the Materials Project"}, "ground_state": {"method": "r²SCAN", "program": "dft", "energy_above_hull_meV_per_atom": 19, "magnetic_order": "none"}, "notes_on_the_results": {"notes": ["Every transition is moved up by 1.09 eV, which makes the least direct gap 7.30 eV, as in HSE06. That is also its band gap.", "The transition across r²SCAN's least direct gap, at Γ, is forbidden or nearly so: its Kane energy 2|p|²/m is under 0.01 eV. The first transition at that point whose mean Kane energy is 1 eV or more lies 2.01 eV higher.", "Direct absorption that is under 1 per μm, but can still matter in a thick piece, begins at the least direct gap of 7.30 eV.", "Some polarisation reaches 1 per μm at 9.07 eV, and at 9.16 eV all of them do, a spread of 0.08 eV. The first polarisation lies at 7° from c and the last at 4° from a, 82° apart.", "Up to 14 eV, the mean ε₂, smoothed by 0.1 eV, has a peak of 2.2 at 11.8 eV.", "The remaining notes are on the crystal's structure and ground state.", "The crystal lies 19 meV per atom above another structure of this formula, a measured one (COD 9005017) in space group P3_221."]}, "run_times": {"this_property": ["HSE06 single point with band energies (42 atoms, 10 k-points, bands at 5 k-points): 29 s on 32 vCPUs (AMD EPYC).", "r²SCAN single point with independent-particle optics (42 atoms, 24 k-points, 12-point k-mesh for the optics, 275 bands, k·p interpolation between the k-points): 56 s on 16 vCPUs (AMD EPYC).", "r²SCAN single point with independent-particle optics (42 atoms, 24 k-points, 1 k-point for the optics, 100 empty bands): 29 s on 16 vCPUs (AMD EPYC).", "Together these used 38 vCPU-minutes."]}}